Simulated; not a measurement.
{"formula": "Sr2CdWO6", "space_group": "P2_1/c", "property": "large polarons", "method": {"name": "r²SCAN, by Fröhlich's model and Feynman's solution of it, from the band masses, the Born charges and the vibrations at Γ", "program": "dft", "known_error": "In our tests on six simple semiconductors and halides, the electrons' coupling lay within 20% of the value that follows from measurements in five (listed by Devreese, arXiv:cond-mat/0004497) and was half of it in CuCl (whose measured phonon we took from memory), and holes, edges of d or f bands and compounds of Pb, Bi or Po weren't tested."}, "notes": ["Spin–orbit coupling is left out. Where an edge is made of the levels of W, other than s levels, it can change that carrier's mass severalfold, and the other values change with the mass.", "Masses are in electron masses, at the polar phonons' energy from each band edge, and α is the Fröhlich coupling. The model leaves out short-range forces, which can trap a carrier whatever its α.", "Here k is in the reciprocal vectors of the cell that is given.", "The remaining notes are on the crystal's structure and ground state.", "In a wide-gap oxide of Ti, V, Nb, Ta, Mo or W, the gap in r²SCAN is typically 0 to 15% below the measured edge of absorption, by our tests.", "With spin–orbit coupling a gap in r²SCAN is usually too narrow, so it needn't be nearer the real one than the gap without."], "values": {"electron_frohlich_coupling": 3.53, "electron_polaron_binding_meV": 241, "electron_polaron_mass_m_e": null, "hole_frohlich_coupling": null, "hole_polaron_binding_meV": null, "hole_polaron_mass_m_e": null, "mean_longitudinal_polar_phonon_meV": 65}, "structure": {"cell": {"a": 5.734, "b": 5.853, "c": 9.958, "beta": 125.19}, "sites": [["Sr", "4e", 0.2394, 0.0436, 0.7486], ["Cd", "2a", 0, 0, 0], ["W", "2d", 0.5, 0, 0.5], ["O", "4e", 0.1907, 0.187, 0.4609], ["O", "4e", 0.2702, 0.7314, 0.4531], ["O", "4e", 0.3536, 0.0266, 0.2718]], "relaxed_in": "r²SCAN", "starting_structure": "a calculated one from the Materials Project"}, "ground_state": {"method": "r²SCAN", "program": "dft", "energy_above_hull_meV_per_atom": 0, "magnetic_order": "none"}, "notes_on_the_results": {"notes": ["ε∞ is 4.34 and ε₀ is 22.1, and 1/ε∞ − 1/ε₀, as a mean over directions, is 0.185. The longitudinal polar modes that screen most lie between 25 and 90 meV. One mean stands for them only roughly.", "Electrons, at Γ: the conductivity mass is 1.9, and α uses ⟨√m⟩² = 1.6. Summed over the polar modes, α is 3.53, and with a mean phonon of 65 meV the length √(ħ/2mω) is 6.0 Å. The polaron is bound by 241 meV, and its mass is 4.6. With the band's anisotropy, the coupling adds to the polaron's mass, to first order, as α = 3.90 would in a round band. By direction and band, the masses run from about 1.0 to 4.1 or more, so one mass stands for them only roughly. So heavy a carrier, with so short a length, may really be a small polaron, which this model doesn't describe. The band is no ellipsoid, and by a rough estimate its warping could change the polaron's mass by a tenth to a fifth. Another valley at the zone-boundary point k = (0.5, 0, −1), 0.07 eV further from the gap, is left out. By another interpolation of the bands, summed over the whole zone with any other valleys, the conductivity mass is about 2.1 instead, so the polaron's mass counts as no value.", "Holes, at the zone-boundary point k = (0.5, 0, −1): the conductivity mass is 2.4, and α uses ⟨√m⟩² = 1.4. Summed over the polar modes, α is 3.20, and with a mean phonon of 65 meV the length √(ħ/2mω) is 6.6 Å. The polaron is bound by 218 meV, and its mass is 5.3. With the band's anisotropy, the coupling adds to the polaron's mass, to first order, as α = 3.68 would in a round band. By direction and band, the masses run from about 0.72 to 8.7 or more, so one mass stands for them only roughly. The conductivity mass and the polaron's mass are unsure, since they depend on how the band is interpolated and averaged between the calculated directions. The band is no ellipsoid, and by a rough estimate its warping could change the polaron's mass by over a fifth. None of these numbers for the holes counts as a value, since in r²SCAN another valley at a point near k = (0.26, 0.33, −0.3), or a flat stretch of the band, lies within 0.05 eV of their edge, and the model leaves that out.", "Each band within 0.12 eV of an edge is calculated out to 0.4 Å⁻¹ from it, and interpolated smoothly between the calculated directions. The conductivity mass is from the carriers' mean squared speed in those bands, by Boltzmann's weights. Their kT is set to two fifths of the phonons' energy, so that a parabolic band's current would be carried at that energy.", "For the coupling and the range of masses, a band is taken as a parabola in each direction, which understates α and the polaron's mass where it flattens further out. Where it doesn't reach the phonons' energy, the parabola is fitted where it comes nearest to that, and is rough. In the coupling, a split-off band counts by its Boltzmann factor at 300 K, or is left out if it's over 0.04 eV away and flat in some direction. A polaron's mass is the conductivity mass times the factor that Feynman's whole solution gives for the ellipsoid that best fits its band."]}, "run_times": {"this_property": ["r²SCAN DFPT Γ-point phonons, permittivity and Born charges with their ground state (20 atoms, 36 k-points, further k-points of its own for the field's response): 2.8 min on 4 vCPUs (Intel Xeon 6975P-C).", "r²SCAN single point with band energies, 7 runs (20 atoms, 36 k-points): from 7 s (bands at 30 k-points) to 12 s (bands at 70 k-points) on 16 vCPUs, summing to 71 s.", "r²SCAN single point with band energies (20 atoms, 36 k-points, bands at 16 k-points): 14 s on 4 vCPUs (AMD EPYC).", "Together these used 31 vCPU-minutes."]}}